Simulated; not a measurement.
{"formula": "Sc2TiAl9", "space_group": "P4/mmm", "property": "relaxed structure and formation energy", "method": {"name": "r²SCAN", "program": "dft", "known_error": "On alloys and other crystals with few anions or none in our tests, it missed measured formation enthalpies by 0.05 eV per atom and volumes by 1.5% on average. Its competing phases and elements may have used any of our builds. Put on one zero, their energies agreed within 0.13 meV per atom in nine of ten, but about one magnetic run in fifty ended in another state."}, "notes": ["A learned potential took the relaxation's first steps, and DFT finished it. No distortion of lower symmetry was looked for, except any that an order of spins or orbitals brings, so the crystal may be unstable against one.", "The hull is built from a list of measured and predicted phases of these elements, in the same method. Most of those were relaxed by a learned potential and then loosely by DFT, which in a few left the potential's cell as it was.", "In our tests the cohesive energies of 22 transition metals missed by 0.4 eV per atom on average, and a compound carries its elements' errors in proportion.", "The states at the Fermi level are averaged over about 0.1 eV.", "A label such as Al1 counts that element's sites, in the structure's order.", "The formation energy is relative to hcp Sc (ferromagnetic in r²SCAN, unlike the real metal; the moments lower that metal by about 40 meV per Sc atom), ω-Ti (lower in r²SCAN than its usual form) and fcc Al.", "Our list of phases has no other structure of this formula, so none was compared."], "values": {"formation_energy_eV_per_atom": -0.456, "energy_above_hull_meV_per_atom": 12, "cohesive_energy_eV_per_atom": 4.21, "band_gap_eV": 0.0, "states_at_fermi_level_per_eV_per_atom": 0.3, "unenhanced_sommerfeld_coefficient_mJ_per_K2_per_mol_of_atoms": 0.72, "density_g_per_cm3": 3.19, "volume_Å3_per_atom": 16.5, "magnetic_order": "none", "dimensions_of_bonding": 3, "is_polar": false, "nearest_neighbours_Å": {"Al–Al": 2.81, "Ti–Al": 2.81, "Sc–Al": 2.86}, "neighbours": {"Sc": "12 Al (4 at 2.86 and 8 at 2.88 Å) [cuboctahedron]", "Ti": "12 Al (8 at 2.81 and 4 at 2.86 Å) [cuboctahedron]", "Al1": "8 Al at 2.81 Å and 4 Ti at 2.86 Å [cuboctahedron]", "Al2": "8 Al (4 at 2.86 and 4 at 2.88 Å) and 4 Sc at 2.88 Å [cuboctahedron]", "Al3": "4 Sc at 2.86 Å and 8 Al at 2.88 Å [cuboctahedron]", "Al4": "2 Ti at 2.81 Å, 8 Al (2 at 2.81, 4 at 2.86 and 2 at 2.88 Å) and 2 Sc at 2.88 Å [cuboctahedron]"}, "shortest_distances_of_other_pairs_Å": {"Sc–Ti": 4.0}, "lowest_mixture_of_other_formulas": [{"formula": "ScAl3", "space_group": "Pm-3m", "share_of_atoms": 0.667, "formation_energy_eV_per_atom": -0.481, "structure_is_from": "the Materials Project"}, {"formula": "TiAl3", "space_group": "I4/mmm", "share_of_atoms": 0.333, "formation_energy_eV_per_atom": -0.44}], "energy_above_that_mixture_meV_per_atom": 12}, "structure": {"cell": {"a": 4.046, "c": 12.1}, "sites": [["Sc", "2g", 0, 0, 0.3303], ["Ti", "1a", 0, 0, 0], ["Al", "1c", 0.5, 0.5, 0], ["Al", "2e", 0, 0.5, 0.5], ["Al", "2h", 0.5, 0.5, 0.3305], ["Al", "4i", 0, 0.5, 0.1609]], "relaxed_in": "r²SCAN", "before_relaxation": {"source": "a calculated one from the Alexandria database", "space_group": "P4/mmm", "cell": {"a": 4.069, "c": 12.143}, "sites": [["Sc", "2g", 0, 0, 0.3301], ["Ti", "1a", 0, 0, 0], ["Al", "1c", 0.5, 0.5, 0], ["Al", "2e", 0, 0.5, 0.5], ["Al", "2h", 0.5, 0.5, 0.3303], ["Al", "4i", 0, 0.5, 0.1601]]}}, "notes_on_the_results": {"notes": ["The relaxed crystal is itself among the listed phases, one from Alexandria.", "No lower state came from starting with parallel or opposed spins."]}, "run_times": {"relaxation_and_ground_state": ["The learned potential PET-MAD, first guess at the structure, which DFT may not use (12 atoms): 16 s on 4 vCPUs (AMD EPYC).", "r²SCAN single point, 5 runs (12 atoms): from 5 s (144 k-points, light settings) to 17 s (144 k-points, spin-polarised, light settings) on 4 vCPUs (AMD EPYC), summing to 62 s.", "r²SCAN single point, 3 runs (24 atoms, 72 k-points, spin-polarised, light settings): 9 to 13 s each on 16 vCPUs (AMD EPYC), summing to 32 s.", "r²SCAN relaxation, 2 runs (12 atoms): 5 s (243 k-points, 5 steps) and 8 s (432 k-points, 4 steps) on 16 vCPUs (AMD EPYC).", "r²SCAN single point with band energies (12 atoms, 256 k-points, bands at 115 k-points): 6 s on 16 vCPUs (AMD EPYC).", "Together these used 19 vCPU-minutes."]}}